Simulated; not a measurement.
{"formula": "GaBO3", "space_group": "Pnma", "property": "refractive index and optical absorption", "method": {"name": "r²SCAN by independent particles, moved to HSE06's gap, without excitons, local fields, phonons or spin–orbit coupling", "program": "dft", "known_error": "In our tests on 54 crystals with direct gaps over 1.2 eV, it missed the refractive index measured below the gap by 3% on average, while Abbe numbers were about a quarter too high, and absorption near the edge was often only half the measured."}, "notes": ["The remaining notes are on the crystal's structure and ground state.", "The gap in r²SCAN is typically 20 to 30% too narrow, by our tests."], "structure": {"cell": {"a": 5.533, "b": 7.349, "c": 4.351}, "sites": [["Ga", "4a", 0, 0, 0], ["B", "4c", 0.1288, 0.25, 0.4978], ["O", "4c", 0.0358, 0.25, 0.2072], ["O", "8d", 0.1855, 0.0898, 0.6486]], "relaxed_in": "r²SCAN", "starting_structure": "a calculated one from the Open Quantum Materials Database"}, "values": {"refractive_index_at_long_wavelengths": 1.78, "electronic_permittivity": 3.17, "refractive_index_at_589_nm": 1.8, "refractive_index_at_589_nm_by_polarisation": {"along a": 1.78, "along b": 1.81, "along c": 1.81}, "birefringence_at_long_wavelengths": 0.031, "birefringence_at_589_nm": 0.033, "abbe_number": 68, "onset_of_direct_absorption_at_1_per_μm_eV": 6.25, "onset_above_band_gap_eV": 0.45, "onset_of_direct_absorption_at_10_per_μm_eV": 7.09, "direct_absorption_at_589_nm_per_μm": 0, "efficiency_of_an_ideal_solar_cell_0.5_μm_thick_by_direct_absorption_percent": 0.0}, "ground_state": {"method": "r²SCAN", "program": "dft", "energy_above_hull_meV_per_atom": 54, "magnetic_order": "none"}, "notes_on_the_results": {"notes": ["Every transition is moved up by 1.29 eV, which makes the least direct gap 5.88 eV, as in HSE06. The band gap in HSE06 is 5.80 eV, and without phonons nothing is absorbed between the two.", "The transition across r²SCAN's least direct gap, at Γ, is forbidden or nearly so: its Kane energy 2|p|²/m is under 0.01 eV. The first transition at that point whose mean Kane energy is 1 eV or more lies 0.30 eV higher.", "Direct absorption that is under 1 per μm, but can still matter in a thick piece, begins at the least direct gap of 5.88 eV.", "Some polarisation reaches 1 per μm at 6.19 eV, and at 6.72 eV all of them do, a spread of 0.54 eV. By axis, it is first reached at 6.72 eV along a, 6.19 eV along b and 6.51 eV along c.", "Up to 13 eV, the mean ε₂, smoothed by 0.1 eV, has a peak of 3.8 at 10.9 eV.", "The onsets share the error of HSE06's gap. In our tests on crystals other than halides to which it gave 4 to 6 eV, HSE06 missed 14 measured band gaps by 0.4 eV on average, nearly always too narrow, and 28 edges of absorption by as much, either way.", "The remaining notes are on the crystal's structure and ground state.", "The crystal lies 54 meV per atom above another structure of this formula, a measured one (COD 1520321) in space group R-3c."]}, "run_times": {"this_property": ["HSE06 single point with band energies (20 atoms, 32 k-points, bands at 2 k-points): 16 s on 16 vCPUs (AMD EPYC).", "r²SCAN single point with independent-particle optics (20 atoms, 90 k-points, 45-point k-mesh for the optics, 114 bands, k·p interpolation between the k-points): 40 s on 4 vCPUs (AMD EPYC).", "r²SCAN single point with independent-particle optics (20 atoms, 90 k-points, 1 k-point for the optics, 32 empty bands): 16 s on 4 vCPUs (AMD EPYC).", "Together these used 8.0 vCPU-minutes."]}}